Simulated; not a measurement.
{"material": "CaAl₂ on AlGaN₂(10-10)", "family": "contacts to nitride semiconductors", "design": {"semiconductor": "AlGaN2", "face": "(10-10)", "contact": "CaAl2"}, "name": "CaAl₂ on AlGaN₂(10-10)", "semiconductor": "AlGaN2", "semiconductor_face": "(10-10)", "contact": "CaAl2", "contact_structure": "relaxed from COD 1010450", "contact_space_group": "Fd-3m", "spin": "none, so any magnetic order is left out", "terminating_element": null, "segregated_element": null, "method": "Periodic cells of alternating semiconductor and contact, each with two interfaces and its own orientation of the contact, which takes the strain. The learned potential PET-MAD chose each cell's endings and arrangement. Our DFT code then relaxed all but the semiconductor's middle in r²SCAN (PAW, 480 eV). A barrier joins r²SCAN's Fermi level to the bulk's HSE06 band edges through the electrostatic potential in that middle, with spin–orbit coupling in the valence edge. It is the named face's, and the interface energy is the mean of that face's and the opposite one's. The interface energy is against the bulk semiconductor and the strained contact, whose strain energy is the learned potential's, at the chemical potentials given, which are in the middle of any range that is left free, and against the pure element for any added atoms. That with no reservoir has each cell at the potentials that favour it least, of those that the two crystals allow with the difference between the two mixed elements held as given. A relaxation has settled once its forces are under 0.12 eV/Å and the next step promises under 0.03 eV, or once they are under 0.35 eV/Å and two steps have gained under 0.03 eV.", "check_against_measurements": {"summary": "This method failed its comparison with measurements on such contacts. Against published electron barriers of 13 contacts on GaN and AlN, it was 1.16 eV off (root mean square), though studies of n-type and p-type layers differ by more than that among themselves. Within one study, the difference between two contacts was 1.00 eV off, which is worse than the 0.42 eV of predicting none. AlGaN₂, BN, most compounds and interface energies are unchecked. That comparison came before the search was made to favour stoichiometric faces, and a rerun of most of its cases was still worse than predicting none. The calculated gaps of GaN and AlN are 3.15 and 5.61 eV, against a measured 3.43 (Liu et al., MRS Proceedings) and 6.02 (Physical Review B 82, 075208, 2010). So these values are this method's, and aren't known to be a real contact's.", "properties": {}}, "notes": ["this face is nonpolar, but the ordered crystal's two sides differ, so the barrier is one side's, and is rough, as the potential's slope in the semiconductor's middle is followed in a straight line to the face", "every interface is clean and at 0 K; the search lets the outer 3 to 4 Å of each crystal mix, which for a reactive metal can take up most or all of the contact, as that may be only 11 Å thick", "the search is short and can miss the lowest arrangement, and the barriers have no image lowering or band bending", "the k-mesh is shifted to leave out the zone's centre, so states at a band's very edge aren't sampled; a negative barrier means that the Fermi level lies in the band, and its size is rough", "VASP supplied the band edges' small steps from the k-mesh to the true extrema, and the spin–orbit shift", "the two mixed elements' chemical potentials differ as the energies of formation of AlN and GaN do, or as nearly as the contact allows", "in choosing the cells, any more or less N than a stoichiometric face has was priced at whichever end of the semiconductor's range of chemical potentials favours it least", "AlGaN₂ is an ordered crystal, which stands for the alloy with equal parts"], "caution": "Some of these results are doubtful; see the notes after them.", "electron_barrier_eV": 1.54, "hole_barrier_eV": 2.64, "hse06_band_gap_eV": 4.18, "interface_energy_J_per_m2": 1.16, "interface_energy_with_no_reservoir_J_per_m2": 1.16, "values_are": "means over the cells", "cells_without_a_result": 0, "barrier_standard_error_eV": 0.27, "barrier_standard_error_is": "from the 0.27 eV by which such a contact's cells usually scatter", "chemical_potentials_against_the_elements_eV": {"Al": -0.55, "Ga": 0.0, "N": -2.0, "Ca": 0.0}, "cells": [{"contact_face": "(100)", "contact_strains_percent": [6.8, -5.7], "area_angstrom2": 64.1, "formula": "Al64Ca18Ga37N73", "electron_barrier_eV": 1.54, "hole_barrier_eV": 2.64, "interface_energy_J_per_m2": 1.16, "rough_electron_barrier_at_the_opposite_face_eV": 1.6, "k_mesh": [4, 4, 1], "largest_force_eV_per_angstrom": 0.072, "relaxation_settled": true, "thickest_mixed_layer_angstrom": 1.7, "contact_atoms": 46, "contact_atoms_over_3.6_angstrom_from_the_semiconductors": 30, "structure_from_the_learned_potential": {"lattice_angstrom": [[3.145, 5.098, 0.0], [-9.436, 5.098, 0.0], [0.876, 0.435, 41.698]], "species": ["Al", "Al", "Al", "Al", "Ca", "Ca", "Ga", "Al", "Al", "Al", "Ca", "Ca", "N", "Al", "N", "N", "Al", "Al", "Al", "N", "Al", "N", "N", "N", "N", "Ga", "N", "Ga", "Ga", "Ga", "Al", "Al", "Al", "Al", "N", "N", "N", "N", "N", "N", "N", "N", "Ga", "Ga", "Ga", "Ga", "Al", "N", "Al", "N", "Al", "N", "Al", "N", "Ga", "N", "Ga", "N", "Ga", "N", "Ga", "N", "Al", "N", "Al", "N", "Al", "N", "Al", "N", "Ga", "N", "Ga", "N", "Ga", "N", "Ga", "N", "Al", "N", "Al", "N", "Al", "N", "Al", "N", "Ga", "N", "Ga", "N", "Ga", "N", "Ga", "N", "Al", "N", "Al", "N", "Al", "N", "Al", "N", "Ga", "N", "Ga", "N", "Ga", "N", "Ga", "N", "Al", "N", "Al", "N", "Al", "N", "Al", "N", "Ga", "N", "Ga", "N", "Ga", "N", "Ga", "N", "Al", "Al", "Al", "Al", "N", "N", "N", "N", "N", "N", "Ga", "Ga", "N", "N", "Ga", "Ga", "Al", "Al", "Al", "N", "Al", "N", "N", "N", "Ga", "N", "N", "Ga", "N", "Ga", "N", "Ga", "Ca", "Ca", "Ca", "Ca", "Al", "Al", "Al", "Al", "Ca", "Ca", "Al", "Al", "Al", "Al", "Ca", "Ca", "Al", "Al", "Al", "Al", "Ca", "Ca", "Al", "Al", "Al", "Al", "Ca", "Ca", "Al", "Al", "Al", "Al", "Ca", "Ca"], "cartesian_positions_angstrom": [[1.38, 4.43, -16.731], [-0.315, 1.867, -16.618], [-5.0, 4.41, -16.42], [-3.406, 7.013, -16.4], [-0.277, 6.866, -15.777], [-8.192, 4.598, -15.235], [-7.763, 7.592, -15.05], [-2.954, 5.071, -14.571], [-5.442, 6.254, -14.414], [1.355, 4.989, -14.013], [-0.916, 2.763, -13.362], [-5.134, 2.904, -13.289], [3.056, 5.022, -13.205], [-6.39, 8.218, -13.003], [-3.167, 3.153, -11.468], [-3.116, 8.345, -11.367], [-3.132, 5.008, -11.339], [-6.294, 10.176, -11.306], [0.019, 5.055, -11.293], [-0.036, 3.197, -11.315], [-6.275, 5.09, -11.25], [-6.303, 8.272, -11.188], [-1.58, 5.684, -10.487], [-4.675, 5.684, -10.472], [-7.865, 5.68, -10.46], [-4.654, 7.642, -10.46], [1.574, 5.69, -10.438], [-1.553, 7.652, -10.427], [-1.623, 2.553, -10.431], [1.511, 2.535, -10.408], [-1.575, 5.097, -8.615], [-4.704, 5.101, -8.61], [-7.863, 5.087, -8.608], [1.571, 5.091, -8.602], [-4.71, 3.208, -8.63], [-4.705, 8.296, -8.635], [-1.591, 3.21, -8.627], [1.558, 3.202, -8.606], [-6.284, 5.675, -7.736], [-0.006, 5.678, -7.728], [-3.14, 5.682, -7.727], [-0.0, 0.576, -7.726], [-6.287, 7.644, -7.721], [-3.143, 7.648, -7.708], [-0.011, 2.543, -7.705], [-3.148, 2.543, -7.7], [-3.144, 5.107, -5.891], [-3.147, 3.214, -5.904], [-0.001, 5.104, -5.892], [-0.004, 3.211, -5.905], [-6.289, 5.108, -5.895], [-3.144, 8.311, -5.907], [0.001, 0.004, -5.892], [-6.289, 8.306, -5.911], [-4.718, 2.55, -4.994], [-1.573, 5.681, -4.994], [-1.573, 2.55, -4.994], [1.573, 5.681, -4.994], [-4.718, 7.647, -4.994], [-4.718, 5.681, -4.994], [1.573, 2.55, -4.994], [-7.864, 5.681, -4.994], [-1.573, 5.109, -3.178], [-1.573, 3.217, -3.178], [1.573, 5.109, -3.178], [1.573, 3.217, -3.178], [-4.718, 5.109, -3.178], [-4.718, 3.217, -3.178], [-7.864, 5.109, -3.178], [-4.718, 8.314, -3.178], [-3.145, 2.55, -2.27], [0.0, 5.681, -2.27], [0.0, 2.55, -2.27], [0.0, 0.584, -2.27], [-3.145, 7.647, -2.27], [-3.145, 5.681, -2.27], [-6.291, 7.647, -2.27], [-6.291, 5.681, -2.27], [0.0, 5.109, -0.454], [0.0, 3.217, -0.454], [0.0, 0.012, -0.454], [-6.291, 8.314, -0.454], [-3.145, 5.109, -0.454], [-3.145, 3.217, -0.454], [-6.291, 5.109, -0.454], [-3.145, 8.314, -0.454], [-1.573, 2.55, 0.454], [1.573, 5.681, 0.454], [1.573, 2.55, 0.454], [-7.864, 5.681, 0.454], [-4.718, 2.55, 0.454], [-1.573, 5.681, 0.454], [-4.718, 7.647, 0.454], [-4.718, 5.681, 0.454], [1.573, 5.109, 2.27], [1.573, 3.217, 2.27], [-7.864, 5.109, 2.27], [-4.718, 8.314, 2.27], [-1.573, 5.109, 2.27], [-1.573, 3.217, 2.27], [-4.718, 5.109, 2.27], [-4.718, 3.217, 2.27], [0.0, 2.55, 3.178], [0.0, 0.584, 3.178], [-6.291, 7.647, 3.178], [-6.291, 5.681, 3.178], [-3.145, 2.55, 3.178], [0.0, 5.681, 3.178], [-3.145, 7.647, 3.178], [-3.145, 5.681, 3.178], [0.0, 0.012, 4.994], [-6.291, 8.314, 4.994], [-6.291, 5.109, 4.994], [-3.145, 8.314, 4.994], [0.0, 5.109, 4.994], [0.0, 3.217, 4.994], [-3.145, 5.109, 4.994], [-3.145, 3.217, 4.994], [1.578, 2.55, 5.894], [-7.86, 5.683, 5.906], [-4.719, 7.65, 5.901], [-4.719, 5.685, 5.914], [-1.572, 2.551, 5.883], [1.573, 5.685, 5.896], [-4.723, 2.555, 5.896], [-1.577, 5.689, 5.904], [1.576, 5.1, 7.681], [-7.849, 5.107, 7.698], [-1.586, 5.113, 7.697], [-4.717, 5.113, 7.714], [-1.566, 3.218, 7.717], [-4.735, 3.219, 7.739], [1.588, 3.209, 7.737], [-4.724, 8.313, 7.752], [-0.003, 5.685, 8.577], [0.008, 0.573, 8.586], [-3.141, 2.55, 8.584], [0.006, 2.534, 8.595], [-6.287, 5.685, 8.638], [-3.152, 5.69, 8.641], [-3.164, 7.649, 8.648], [-6.284, 7.643, 8.662], [0.014, 5.081, 10.337], [-6.287, 10.178, 10.35], [-6.28, 5.135, 10.43], [-3.124, 3.235, 10.421], [-3.159, 5.128, 10.447], [0.015, 3.196, 10.44], [-3.182, 8.331, 10.536], [-6.297, 8.284, 10.566], [-1.551, 7.652, 11.226], [1.581, 5.634, 11.273], [-1.556, 5.73, 11.331], [-1.555, 2.528, 11.343], [-7.879, 5.632, 11.376], [-7.899, 7.569, 11.387], [-4.717, 5.64, 11.459], [-4.753, 7.658, 11.637], [0.067, 5.734, 13.082], [-6.313, 10.154, 13.153], [-6.238, 4.804, 13.314], [-3.148, 5.895, 13.44], [-1.49, 3.236, 13.716], [0.993, 2.804, 14.544], [-3.806, 2.976, 15.08], [-1.314, 1.562, 15.56], [-5.626, 7.55, 15.953], [-0.927, 4.837, 16.249], [-4.141, 4.917, 16.932], [-2.548, 7.427, 16.997], [0.655, 2.296, 17.238], [2.192, 4.802, 17.26], [-2.579, 2.352, 18.222], [-7.198, 4.874, 18.052], [-6.812, 8.03, 19.129], [-2.141, 5.544, 19.083], [0.24, 4.248, 19.159], [-4.482, 6.78, 19.035], [-0.128, 1.052, 20.172], [-4.908, 3.61, 20.144], [-4.846, 8.697, 21.118], [-0.189, 6.144, 21.137], [-6.434, 6.135, 21.124], [-1.742, 3.626, 21.124], [1.42, 3.604, 22.096], [-3.303, 6.143, 22.108], [-6.057, 4.205, 23.228], [-1.351, 1.68, 23.059], [-8.374, 5.529, 23.136], [-3.712, 2.988, 23.126], [-5.597, 7.39, 24.091], [-1.004, 4.844, 24.154]]}, "structure_relaxed_in_r2scan": {"lattice_angstrom": [[3.145, 5.098, 0.0], [-9.436, 5.098, 0.0], [0.832, 0.388, 41.523]], "species": ["Al", "Al", "Al", "Al", "Ca", "Ca", "Ga", "Al", "Al", "Al", "Ca", "Ca", "N", "Al", "N", "N", "Al", "Al", "Al", "N", "Al", "N", "N", "N", "N", "Ga", "N", "Ga", "Ga", "Ga", "Al", "Al", "Al", "Al", "N", "N", "N", "N", "N", "N", "N", "N", "Ga", "Ga", "Ga", "Ga", "Al", "N", "Al", "N", "Al", "N", "Al", "N", "Ga", "N", "Ga", "N", "Ga", "N", "Ga", "N", "Al", "N", "Al", "N", "Al", "N", "Al", "N", "Ga", "N", "Ga", "N", "Ga", "N", "Ga", "N", "Al", "N", "Al", "N", "Al", "N", "Al", "N", "Ga", "N", "Ga", "N", "Ga", "N", "Ga", "N", "Al", "N", "Al", "N", "Al", "N", "Al", "N", "Ga", "N", "Ga", "N", "Ga", "N", "Ga", "N", "Al", "N", "Al", "N", "Al", "N", "Al", "N", "Ga", "N", "Ga", "N", "Ga", "N", "Ga", "N", "Al", "Al", "Al", "Al", "N", "N", "N", "N", "N", "N", "Ga", "Ga", "N", "N", "Ga", "Ga", "Al", "Al", "Al", "N", "Al", "N", "N", "N", "Ga", "N", "N", "Ga", "N", "Ga", "N", "Ga", "Ca", "Ca", "Ca", "Ca", "Al", "Al", "Al", "Al", "Ca", "Ca", "Al", "Al", "Al", "Al", "Ca", "Ca", "Al", "Al", "Al", "Al", "Ca", "Ca", "Al", "Al", "Al", "Al", "Ca", "Ca", "Al", "Al", "Al", "Al", "Ca", "Ca"], "cartesian_positions_angstrom": [[1.391, 4.46, -16.707], [-0.278, 1.922, -16.608], [-4.97, 4.424, -16.352], [-3.343, 7.034, -16.341], [-0.244, 6.89, -15.712], [-8.171, 4.626, -15.226], [-7.73, 7.603, -15.049], [-2.931, 5.101, -14.504], [-5.408, 6.262, -14.382], [1.375, 4.909, -14.042], [-0.8, 2.578, -13.354], [-5.201, 2.955, -13.313], [3.044, 5.06, -13.179], [-6.348, 8.238, -13.0], [-3.175, 3.173, -11.449], [-3.119, 8.374, -11.337], [-3.134, 5.03, -11.398], [-6.293, 10.187, -11.294], [0.016, 5.06, -11.294], [-0.032, 3.214, -11.3], [-6.27, 5.122, -11.256], [-6.294, 8.288, -11.18], [-1.58, 5.688, -10.487], [-4.664, 5.694, -10.453], [-7.865, 5.694, -10.437], [-4.65, 7.651, -10.452], [1.567, 5.7, -10.43], [-1.552, 7.664, -10.437], [-1.637, 2.573, -10.441], [1.519, 2.549, -10.411], [-1.579, 5.106, -8.632], [-4.701, 5.107, -8.622], [-7.861, 5.096, -8.611], [1.568, 5.102, -8.609], [-4.711, 3.212, -8.613], [-4.705, 8.305, -8.612], [-1.59, 3.216, -8.613], [1.561, 3.212, -8.591], [-6.282, 5.681, -7.726], [-0.008, 5.683, -7.721], [-3.138, 5.687, -7.718], [-0.001, 0.584, -7.717], [-6.286, 7.647, -7.722], [-3.141, 7.651, -7.71], [-0.012, 2.55, -7.711], [-3.149, 2.548, -7.704], [-3.144, 5.108, -5.899], [-3.146, 3.214, -5.894], [-0.003, 5.105, -5.9], [-0.004, 3.212, -5.896], [-6.289, 5.108, -5.902], [-3.143, 8.312, -5.895], [-0.0, 0.006, -5.898], [-6.29, 8.307, -5.9], [-4.718, 2.55, -4.994], [-1.573, 5.681, -4.994], [-1.573, 2.55, -4.994], [1.573, 5.681, -4.994], [-4.718, 7.647, -4.994], [-4.718, 5.681, -4.994], [1.573, 2.55, -4.994], [-7.864, 5.681, -4.994], [-1.573, 5.109, -3.178], [-1.573, 3.217, -3.178], [1.573, 5.109, -3.178], [1.573, 3.217, -3.178], [-4.718, 5.109, -3.178], [-4.718, 3.217, -3.178], [-7.864, 5.109, -3.178], [-4.718, 8.314, -3.178], [-3.145, 2.55, -2.27], [0.0, 5.681, -2.27], [0.0, 2.55, -2.27], [0.0, 0.584, -2.27], [-3.145, 7.647, -2.27], [-3.145, 5.681, -2.27], [-6.291, 7.647, -2.27], [-6.291, 5.681, -2.27], [0.0, 5.109, -0.454], [0.0, 3.217, -0.454], [0.0, 0.012, -0.454], [-6.291, 8.314, -0.454], [-3.145, 5.109, -0.454], [-3.145, 3.217, -0.454], [-6.291, 5.109, -0.454], [-3.145, 8.314, -0.454], [-1.573, 2.55, 0.454], [1.573, 5.681, 0.454], [1.573, 2.55, 0.454], [-7.864, 5.681, 0.454], [-4.718, 2.55, 0.454], [-1.573, 5.681, 0.454], [-4.718, 7.647, 0.454], [-4.718, 5.681, 0.454], [1.573, 5.109, 2.27], [1.573, 3.217, 2.27], [-7.864, 5.109, 2.27], [-4.718, 8.314, 2.27], [-1.573, 5.109, 2.27], [-1.573, 3.217, 2.27], [-4.718, 5.109, 2.27], [-4.718, 3.217, 2.27], [0.0, 2.55, 3.178], [0.0, 0.584, 3.178], [-6.291, 7.647, 3.178], [-6.291, 5.681, 3.178], [-3.145, 2.55, 3.178], [0.0, 5.681, 3.178], [-3.145, 7.647, 3.178], [-3.145, 5.681, 3.178], [0.0, 0.012, 4.994], [-6.291, 8.314, 4.994], [-6.291, 5.109, 4.994], [-3.145, 8.314, 4.994], [0.0, 5.109, 4.994], [0.0, 3.217, 4.994], [-3.145, 5.109, 4.994], [-3.145, 3.217, 4.994], [1.578, 2.552, 5.904], [-7.86, 5.687, 5.89], [-4.718, 7.653, 5.918], [-4.718, 5.69, 5.899], [-1.573, 2.554, 5.898], [1.574, 5.689, 5.882], [-4.722, 2.556, 5.909], [-1.576, 5.69, 5.892], [1.574, 5.109, 7.683], [-7.849, 5.115, 7.696], [-1.586, 5.118, 7.703], [-4.712, 5.122, 7.714], [-1.569, 3.22, 7.715], [-4.73, 3.226, 7.731], [1.59, 3.217, 7.726], [-4.716, 8.321, 7.752], [-0.0, 5.692, 8.561], [0.009, 0.586, 8.563], [-3.146, 2.555, 8.616], [0.01, 2.546, 8.611], [-6.286, 5.71, 8.602], [-3.149, 5.705, 8.622], [-3.148, 7.662, 8.681], [-6.287, 7.665, 8.682], [0.005, 5.088, 10.343], [-6.288, 10.207, 10.348], [-6.282, 5.168, 10.399], [-3.127, 3.24, 10.422], [-3.146, 5.132, 10.446], [0.025, 3.2, 10.428], [-3.159, 8.364, 10.52], [-6.309, 8.31, 10.557], [-1.538, 7.692, 11.359], [1.582, 5.648, 11.255], [-1.55, 5.733, 11.295], [-1.548, 2.541, 11.34], [-7.874, 5.652, 11.351], [-7.906, 7.602, 11.474], [-4.716, 5.673, 11.411], [-4.742, 7.685, 11.596], [0.076, 5.787, 13.075], [-6.289, 10.077, 13.142], [-6.176, 4.757, 13.182], [-3.121, 5.981, 13.414], [-1.497, 3.276, 13.689], [1.014, 2.802, 14.525], [-3.843, 3.002, 15.111], [-1.304, 1.602, 15.544], [-5.649, 7.392, 15.95], [-1.047, 4.844, 16.216], [-4.191, 4.836, 16.998], [-2.585, 7.451, 17.013], [0.607, 2.305, 17.16], [2.07, 4.638, 16.994], [-2.627, 2.293, 18.161], [-7.303, 4.833, 18.059], [-6.868, 7.99, 19.053], [-2.215, 5.535, 19.008], [0.163, 4.224, 19.092], [-4.564, 6.74, 18.943], [-0.196, 1.013, 20.038], [-4.939, 3.594, 20.013], [-4.904, 8.669, 21.032], [-0.242, 6.118, 21.035], [-6.481, 6.11, 21.035], [-1.796, 3.589, 21.026], [1.364, 3.578, 21.997], [-3.341, 6.124, 22.044], [-6.095, 4.174, 23.092], [-1.385, 1.658, 22.942], [-8.403, 5.497, 23.021], [-3.748, 2.953, 22.974], [-5.605, 7.349, 23.941], [-1.008, 4.823, 24.01]]}}], "notes_on_the_results": {"notes": ["in its cell the two crystals have mixed, so the interface isn't abrupt: the barrier there is that of the mixed layer found, and not of the contact's own crystal and face, and the interface energy includes the heat of that reaction, as far as this thin cell and short search let it go"]}, "run_times": ["structure search with the learned potential PET-MAD (192 atoms): 630 s on 16 vCPUs (AMD EPYC).", "r²SCAN relaxation in our DFT code (192 atoms): 257 s on 16 vCPUs (Intel Xeon).", "r²SCAN single point in our DFT code (192 atoms): 1,644 s on 16 vCPUs (Intel Xeon)."]}